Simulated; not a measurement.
{"formula": "ErRh2B2C", "space_group": "I4/mmm", "property": "plasma frequency and Fermi velocity", "method": {"name": "r²SCAN", "program": "Our DFT code and BoltzTraP2 26.3.1", "known_error": "In our tests on 28 metals, its plasma frequencies missed the measured ones by 13% in the median and were mostly too high, most of all in the magnets Fe and FeSn, at 1.7 and 2.6 times the measured."}, "notes": ["BoltzTraP2 interpolated the bands from 264 irreducible k-points. The sums over the Fermi surface are at 300 K, without spin–orbit coupling. The plasma frequency is Drude's, unscreened. All electrons are taken to have one mean free path λ, which isn't calculated. Correlations that make electrons heavier are left out.", "The remaining notes are on the crystal's structure and ground state.", "Er is calculated as trivalent, with its 4f electrons held in the core, so their moment and levels are left out. Its PAW file is pslibrary's, regenerated with an added f projector that was set by agreement with VASP."], "structure": {"cell": {"a": 3.746, "c": 10.348}, "sites": [["Er", "2a", 0, 0, 0], ["Rh", "4d", 0, 0.5, 0.25], ["B", "4e", 0, 0, 0.356], ["C", "2b", 0, 0, 0.5]], "relaxed_in": "r²SCAN", "starting_structure": "a calculated one from the Materials Project"}, "values": {"plasma_frequency_eV": 4.69, "rms_fermi_velocity_1e5_m_per_s": 5.53, "resistivity_times_mean_free_path_1e-16_ohm_m2": 13.6, "lowest_plasma_frequency_eV": 4.38, "highest_plasma_frequency_eV": 4.83, "resistivity_times_mean_free_path_along_best_axis_1e-16_ohm_m2": 13.0, "resistivity_times_mean_free_path_along_worst_axis_1e-16_ohm_m2": 15.1}, "ground_state": {"method": "r²SCAN", "program": "our DFT code", "energy_above_hull_meV_per_atom": 15, "magnetic_order_without_4f_moments": "none"}, "notes_on_the_results": {"notes": ["The plasma frequency is 4.83 eV in the ab plane and 4.38 along c, with a root mean square of 4.69. On their own k-mesh, these sums have 0.33 states per eV and atom at the Fermi level.", "The resistivity times λ is 13.0 × 10⁻¹⁶ Ω m² in the ab plane and 15.1 along c, with a harmonic mean of 13.6."]}, "run_times": {"this_property": ["Our DFT code, r²SCAN single point with band energies, 3 runs (6 atoms, 800 k-points): from 8 s (bands at 100 k-points) to 15 s (bands at 320 k-points) on 4 vCPUs (AMD EPYC), summing to 35 s.", "BoltzTraP2, band interpolation and Boltzmann transport, 2 runs (6 atoms, 5 bands): 8 s (100 irreducible k-points) and 9 s (264 irreducible k-points) on 4 vCPUs (AMD EPYC).", "Together these used 3.5 vCPU-minutes."]}}